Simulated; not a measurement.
{"formula": "CeFe4Sb12", "space_group": "Im-3", "property": "magnetic ordering temperature, exchange couplings and magnons", "method": {"name": "r²SCAN linear response, with a classical Monte Carlo", "program": "The DFT code and UppASD 6.0.2"}, "notes": ["The spins are turned slightly, with all the electrons free to relax, and the energy is mapped on E = −Σ J e·e over pairs of unit vectors, so a positive J favours parallel spins.", "The response is on a k-mesh of 256 points, with 182 empty bands and a smearing of 0.1 eV.", "The Curie–Weiss temperature is much rougher than an ordering temperature, and can have the wrong sign where couplings compete.", "The remaining notes are on the crystal's structure and ground state.", "r²SCAN leaves the 4f electron of trivalent Ce at the Fermi level, which can make an insulator a metal. A partly filled 4f shell has several states in r²SCAN, and a calculation can end in one that is up to 0.1 eV per atom above the lowest. r²SCAN puts the magnetic metals Cr, Fe and Co too low in energy beside many of their compounds, so one that has been made can seem unstable, most of all where that element is among its competing phases.", "r²SCAN can give a metal moments that are too large, or that the real one lacks, and can choose the wrong order."], "caution": "Some of these results are doubtful; see the notes after them.", "structure": {"cell": {"a": 9.136}, "sites": [["Ce", "2a", 0, 0, 0], ["Fe", "8c", 0.25, 0.25, 0.25], ["Sb", "24g", 0, 0.1617, 0.3356]], "relaxed_in": "r²SCAN", "starting_structure": "a calculated one from the Materials Project"}, "values": {"curie_temperature_K": null}, "ground_state": {"method": "r²SCAN", "program": "dft", "energy_above_hull_meV_per_atom": 47, "magnetic_order": "ferrimagnetic"}, "notes_on_the_results": {"notes": ["Because of the f moments of Ce, none of the figures below is given as a value.", "In this calculation it is a metal. Its spins are Fe 0.94 μB, within atomic spheres. The moment on Ce (1.18 μB) counts as induced, and not as a spin. Spin–orbit coupling is left out, and the functional describes the f moments of Ce badly, so what follows may be far from the truth.", "The chief couplings in meV, each with the first atom's number of such neighbours: Fe–Fe −1.91 (2 at 4.57 Å), +2.18 (2 at 6.46 Å), +0.07 (2 at 6.46 Å), +0.83 (2 at 7.91 Å), +0.53 (4 at 7.91 Å), −0.47 (2 at 7.91 Å), +0.92 to +1.51 (6 at 9.14 Å), +0.29 (4 at 10.21 Å), +0.05 (4 at 10.21 Å), +0.18 (4 at 11.19 Å), +0.06 (4 at 11.19 Å). They are chosen by strength, number and nearness, and the strongest left out is Fe–Fe +0.34 (4 at 12.92 Å), +0.08 (8 at 12.92 Å).", "All of one atom's couplings add up to: Fe +10.3 meV. The model fades them out between 7 and 14 Å, and each sum is of the faded ones, though the chief couplings are given whole. Pairs that the crystal's symmetry relates have different couplings in this order, which no Heisenberg model on a rigid lattice would give. The couplings are therefore averaged, and then add up to: Fe +10.3 meV.", "Cooled in UppASD, the model ends in another collinear order, 0.35 meV per spin below this order. That gain is 6.4% of the cooled state's energy. In that state the Fe–Fe pairs at 4.57 Å that are parallel in this order have a mean cosine of −1.00, and the Fe–Fe pairs at 7.91 Å that are parallel in this order have a mean cosine of −1.00. That is for the averaged couplings. With those that were calculated, a small turn lowers this order's energy.", "In a classical Monte Carlo (UppASD) the cooled state orders at 31 K, against 43 K in mean field. That state isn't the collinear order that was calculated. Couplings from small turns may not hold so far from the calculated order, so they suggest only that turning some spins would lower it. Moments this small change their size as they turn, which the model leaves out, so the temperatures may be wrong by a factor of two or more. The Curie–Weiss temperature is +40 K.", "The remaining notes are on the crystal's structure and ground state.", "In its magnetic order, a distortion shifts atoms by up to 0.02 Å, which is averaged out in the structure that is given."]}, "run_times": {"this_property": ["r²SCAN single point (17 atoms, 45 k-points, spin-polarised, light settings): 47 s on 16 vCPUs (AMD EPYC).", "r²SCAN single point with exchange couplings (17 atoms, 256 k-points, spin-polarised): 47 min on 32 vCPUs (AMD EPYC).", "UppASD, classical Heisenberg Monte Carlo temperature scan with the model's ground state (2 spins and 58 couplings per cell, supercells of some thousands of spins): 39 s on 16 vCPUs (AMD EPYC).", "Together these used 25 vCPU-hours."]}}